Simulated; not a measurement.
{"formula": "MgCd2O3", "space_group": "Cmc2_1", "property": "electronic permittivity and Born charges", "method": {"name": "HSE06 perturbation theory, with the ions held, on the structure from r²SCAN", "program": "dft", "known_error": "In our tests of HSE06 on 19 crystals without moments, the electronic permittivity was typically 2% from the measured one, and at worst 35% too low."}, "notes": ["Those differ slightly, which adds to the error of any difference between the runs, and can by itself fail a check.", "The indices and the reflectance, at normal incidence, hold well below the gap and above the vibrations, and the polarisability is by Clausius and Mossotti's relation. A single permittivity is a mean over directions, and the single index and the reflectance follow from the mean electronic permittivity. The principal indices are listed lowest first, and the birefringence is their spread.", "Tensors have x along a and y in the plane of a and b, and a Born tensor is that of the atom at its site's listed position, with a row for each direction of the field. An element's sites are numbered in the structure's order.", "The structure's stability wasn't tested in HSE06.", "The remaining notes are on the crystal's structure and ground state.", "The gap of an oxide of Zn, Cd, In or tetravalent Sn in r²SCAN is often half the real one."], "caution": "Some of these results are doubtful; see the notes after them.", "values": {"electronic_permittivity": 3.8, "refractive_index": 1.95, "principal_refractive_indices": [1.939, 1.946, 1.96], "birefringence": 0.021, "reflectance_below_the_gap": 0.103, "electronic_polarisability_Å3_per_formula_unit": 10.1, "electronic_permittivity_tensor": [[3.76, 0, 0], [0, 3.79, 0], [0, 0, 3.84]], "born_charges_e": [{"site": "Mg", "mean": 1.85, "tensor": [[1.86, 0, 0], [0, 1.87, 0.12], [0, -0.13, 1.83]]}, {"site": "Cd", "mean": 2.21, "tensor": [[2.2, 0.18, 0.1], [-0.16, 2.2, 0.05], [-0.09, -0.06, 2.24]]}, {"site": "O1", "mean": -2.04, "tensor": [[-2.21, 0, 0], [0, -2.02, -0.08], [0, -0.05, -1.9]]}, {"site": "O2", "mean": -2.12, "tensor": [[-2.03, 0.03, -0.04], [0.14, -2.12, -0.03], [-0.05, -0.03, -2.21]]}]}, "structure": {"cell": {"a": 10.557, "b": 6.084, "c": 5.445}, "sites": [["Mg", "4a", 0, 0.1609, 0], ["Cd", "8b", 0.1628, 0.3277, 0.4904], ["O", "4a", 0, 0.1365, 0.3602], ["O", "8b", 0.1534, 0.3209, 0.9004]], "relaxed_in": "r²SCAN", "starting_structure": "a calculated one from the Alexandria database"}, "ground_state": {"method": "r²SCAN", "program": "dft", "energy_above_hull_meV_per_atom": 85, "magnetic_order": "none"}, "notes_on_the_results": {"notes": ["The field's k-mesh was a little too coarse. So HSE06's response is corrected by two thirds of the change that r²SCAN shows from that mesh to a converged one, since HSE06's electronic permittivity changed by about that share in our tests. Uncorrected, the mean electronic permittivity is 3.73.", "Where the gap without exact exchange is narrow or closed, as it is here, HSE06's electronic permittivity can be far off."]}, "run_times": {"this_property": ["HSE06 single point (12 atoms, 48 k-points): 23 s on 16 vCPUs (AMD EPYC).", "HSE06 DFPT permittivity and Born charges with their ground state (12 atoms, 48 k-points): 19 min on 16 vCPUs (AMD EPYC).", "r²SCAN DFPT permittivity and Born charges with their ground state (12 atoms, 48 k-points): 71 s on 16 vCPUs (AMD EPYC).", "r²SCAN DFPT permittivity and Born charges with their ground state (12 atoms, 120 k-points, further k-points of its own for the field's response): 62 s on 16 vCPUs (AMD EPYC).", "Together these used 5.7 vCPU-hours."]}}